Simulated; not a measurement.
{"formula": "Sr2Pt4Zn5", "space_group": "Fmmm", "property": "relaxed structure and formation energy", "method": {"name": "r²SCAN", "program": "our DFT code", "known_error": "On alloys and other crystals with few anions or none in our tests, it missed measured formation enthalpies by 0.05 eV per atom and volumes by 1.5% on average. Its competing phases and elements may have used any of our builds. Put on one zero, their energies agreed within 0.13 meV per atom in nine of ten, but about one magnetic run in fifty ended in another state."}, "notes": ["A learned potential took the relaxation's first steps, and DFT finished it. No distortion of lower symmetry was looked for, except any that an order of spins or orbitals brings, so the crystal may be unstable against one.", "The values with spin–orbit coupling rest on a further run, with no atom moved. All the others leave it out. In our tests on six compounds, our DFT code and VASP differed by 0.01 eV per atom on average in the coupling's effect on the formation energy.", "The hull is built from a list of measured and predicted phases of these elements, in the same method. Most of those were relaxed by a learned potential and then loosely by DFT, which in a few left the potential's cell as it was.", "In our tests the cohesive energies of 22 transition metals missed by 0.4 eV per atom on average, and a compound carries its elements' errors in proportion.", "The states at the Fermi level are averaged over about 0.1 eV.", "A label such as Zn1 counts that element's sites, in the structure's order.", "The formation energy is relative to fcc Sr (ferromagnetic in r²SCAN, unlike the real metal; the moments lower that metal by about 8 meV per Sr atom), fcc Pt and hcp Zn.", "Our list of phases has no other structure of this formula, so none was compared."], "values": {"formation_energy_eV_per_atom": -0.674, "energy_above_hull_meV_per_atom": 49, "cohesive_energy_eV_per_atom": 3.74, "band_gap_eV": 0.0, "states_at_fermi_level_per_eV_per_atom": 0.22, "unenhanced_sommerfeld_coefficient_mJ_per_K2_per_mol_of_atoms": 0.51, "density_g_per_cm3": 9.95, "volume_Å3_per_atom": 19.47, "magnetic_order": "none", "formation_energy_with_spin_orbit_eV_per_atom": -0.644, "band_gap_with_spin_orbit_eV": 0.0, "states_at_fermi_level_with_spin_orbit_per_eV_per_atom": 0.22, "dimensions_of_bonding": 3, "is_polar": false, "nearest_neighbours_Å": {"Pt–Zn": 2.5, "Sr–Pt": 3.2}, "neighbours": {"Sr": "8 Pt (4 at 3.20, 2 at 3.43 and 2 at 3.80 Å) and 10 Zn (4 at 3.24, 2 at 3.63 and 4 at 3.67 Å)", "Pt": "5 Zn (1 at 2.50, 2 at 2.55 and 2 at 2.58 Å), 3 Pt (1 at 3.08 and 2 at 3.35 Å) and 4 Sr (2 at 3.20, 1 at 3.43 and 1 at 3.80 Å)", "Zn1": "4 Pt at 2.50 Å, 4 Zn at 2.84 Å and 4 Sr at 3.63 Å", "Zn2": "4 Pt at 2.58 Å, 4 Zn (2 at 2.79 and 2 at 2.84 Å) and 4 Sr at 3.67 Å", "Zn3": "4 Pt at 2.55 Å, 2 Zn at 2.79 Å and 4 Sr at 3.24 Å"}, "lowest_mixture_of_other_formulas": [{"formula": "SrPt2Zn3", "space_group": "P6/mmm", "share_of_atoms": 0.727, "formation_energy_eV_per_atom": -0.689, "structure_is_by_analogy": true}, {"formula": "SrPt3Zn2", "space_group": "P6/mmm", "share_of_atoms": 0.182, "formation_energy_eV_per_atom": -0.828, "structure_is_from": "Alexandria"}, {"formula": "SrPtZn", "space_group": "P6_3/mmc", "share_of_atoms": 0.091, "formation_energy_eV_per_atom": -0.778, "structure_is_from": "Alexandria"}], "energy_above_that_mixture_meV_per_atom": 49}, "structure": {"cell": {"a": 5.572, "b": 9.905, "c": 15.519}, "sites": [["Sr", "8i", 0, 0, 0.3501], ["Pt", "16m", 0, 0.1557, 0.1265], ["Zn", "4a", 0, 0, 0], ["Zn", "8e", 0.25, 0.25, 0], ["Zn", "8f", 0.25, 0.25, 0.25]], "relaxed_in": "r²SCAN", "before_relaxation": {"source": "a calculated one from the Alexandria database", "space_group": "Fmmm", "cell": {"a": 5.651, "b": 9.908, "c": 15.767}, "sites": [["Sr", "8i", 0, 0, 0.351], ["Pt", "16m", 0, 0.1561, 0.1269], ["Zn", "4a", 0, 0, 0], ["Zn", "8e", 0.25, 0.25, 0], ["Zn", "8f", 0.25, 0.25, 0.25]]}}, "notes_on_the_results": {"notes": ["No lower state came from starting with parallel spins.", "Its electrons could fill whole bands, but these overlap the next by at least 0.85 eV."]}, "run_times": {"relaxation_and_ground_state": ["The learned potential PET-MAD, first guess at the structure, which DFT may not use (11 atoms): 10 s on 4 vCPUs (Intel Xeon).", "Our DFT code, r²SCAN single point, 4 runs (11 atoms): from 12 s (160 k-points, light settings) to 18 s (160 k-points, spin-polarised, light settings) on 4 vCPUs (AMD EPYC), summing to 66 s.", "Our DFT code, r²SCAN single point (11 atoms, 480 k-points): 9 s on 16 vCPUs (AMD EPYC).", "Our DFT code, r²SCAN relaxation, 2 runs (11 atoms): 12 s (192 k-points, 6 steps) and 16 s (480 k-points, 5 steps) on 16 vCPUs (AMD EPYC).", "Our DFT code, r²SCAN single point with band energies (11 atoms, 240 k-points, bands at 200 k-points): 13 s on 16 vCPUs (AMD EPYC).", "Our DFT code, r²SCAN single point with density of states (11 atoms, 96 k-points, 768-point k-mesh for the density of states): 12 s on 16 vCPUs (AMD EPYC).", "Our DFT code, r²SCAN+SOC single point with density of states (11 atoms, 96 k-points, 768-point k-mesh for the density of states): 36 s on 16 vCPUs (AMD EPYC).", "Together these used 31 vCPU-minutes."]}}